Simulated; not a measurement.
{"formula": "Sc2Si2O7", "space_group": "Fd-3m", "property": "point defect", "of": {"defect": "Sc on Si's site"}, "method": {"name": "r²SCAN supercell at one k-point, searched from several starting structures in PBEsol, relaxed in VASP, given its energies by single points in our DFT code, corrected for its size, and set against HSE06's band edges", "program": "VASP 6.6.1 for the supercells' structures, with our DFT code for their energies, our DFT code for the band edges and the permittivity, and pydefect 0.10.1 for the correction", "known_error": "This sort of defect wasn't checked systematically, but donors' levels deeper than 0.1 eV were 0.4 eV from measured ones on average, and anion vacancies' 0.6 eV, and localised holes were up to 0.8 eV too deep; formation energies were 0.5 eV off for Schottky and Frenkel pairs, nearly all in halides, and a like calculation of neutral oxygen vacancies was 0.8 eV off. All those tests but the oxygen vacancies' had VASP's energies for the supercells, and not our DFT code's. The cells weren't relaxed again in our DFT code, which would usually change the energies only slightly. A capture's relaxation and emission peak are more sensitive to that."}, "notes": ["Where Sc has a partly filled d or f shell, its levels are less sure, since r²SCAN misplaces such a shell.", "The remaining notes are on the crystal's structure and ground state.", "The measured crystal that matches it was made under high pressure, and may be only metastable at normal pressure.", "A real form can lie above another if it is made at high pressure or temperature. DFT can also misrank two forms, as r²SCAN puts rutile above anatase, and hcp Co above bcc.", "The gap in r²SCAN is typically 20 to 30% too narrow, by our tests."], "caution": "Some of these results are doubtful; see the notes after them.", "values": {"host_band_gap_eV": 5.67, "stable_charges": [0, -1], "further_charges_may_be_stable": true, "transition_levels": [{"charges": "0/-1", "above_valence_band_eV": 1.21, "below_conduction_band_eV": 4.46, "kind": "hole localised at the defect"}], "formation_energy_with_fermi_level_at_valence_band_top_eV": {"0": 3.36, "-1": 4.57}, "formation_energy_with_fermi_level_in_mid_gap_eV": 1.73, "growth_for_these_energies": {"favours_the_defect": "most", "chemical_potentials_from_elements_at_0_K_eV": {"Sc": -8.04, "Si": -6.86}, "in_equilibrium_with": ["the phases into which the crystal would decompose, in its place", "O₂ gas at 1000 K and 1 bar", "solid SiO₂ from the Materials Project", "solid Sc₂SiO₅ from the Materials Project"]}, "opposite_growth": {"chemical_potentials_from_elements_at_0_K_eV": {"Sc": -2.89, "Si": 0.0}, "in_equilibrium_with": ["the phases into which the crystal would decompose, in its place", "elemental Si", "solid SiO₂ from the Materials Project", "solid Sc₂SiO₅ from the Materials Project"], "adds_to_formation_energy_eV": 1.72}, "unpaired_electrons": {"0": 1, "-1": 0}, "capture_of_a_carrier": {"charge_before": 0, "captures": "electron", "zero_phonon_line_eV": 4.46, "relaxation_energy_eV": 1.35, "mean_phonon_energy_meV": 76, "huang_rhys_factor": 17.8, "classical_barrier_to_nonradiative_capture_eV": 1.8, "emission_peak_if_radiative_eV": 3.12, "emission_width_at_300_K_eV": 0.79}}, "structure": {"origin_choice": 2, "cell": {"a": 9.286}, "sites": [["Sc", "16c", 0, 0, 0], ["Si", "16d", 0.5, 0.5, 0.5], ["O", "8a", 0.125, 0.125, 0.125], ["O", "48f", 0.4261, 0.125, 0.125]], "relaxed_in": "r²SCAN", "starting_structure": "a measured one from the Crystallography Open Database"}, "ground_state": {"method": "r²SCAN", "program": "our DFT code", "energy_above_hull_meV_per_atom": 68, "magnetic_order": "none"}, "notes_on_the_results": {"notes": ["Charges from +3 to −1 were calculated, in a supercell of 88 atoms whose images lie 9.3 Å apart. There, at one mean-value k-point, away from Γ, VASP relaxed 18 defect structures with PBEsol, and then, with r²SCAN, the best at each charge that the defect held. A relaxation stops, often at its first step in the second functional, once it is predicted to gain under 4 meV more in the first or 8 meV in the second, and that gain is counted. One that runs out of steps may have up to 50 meV left. The size correction (after Kumagai and Oba) uses a static permittivity of 23.", "Aligned by the mean electrostatic potential, HSE06's valence-band top lies 0.78 eV below r²SCAN's, and its conduction-band bottom 0.55 eV above r²SCAN's, whose gap is 4.35 eV with the supercell's settings. Unless it is said below, a deep level stays put while those edges move, so its depth changes by that edge's shift.", "The formation energies and levels are from single points in our DFT code with r²SCAN, at the same k-point, on the structures that VASP relaxed: the perfect cell's and the defect's at charges of +2, +1, 0 and −1, and also as the trapped hole distorts it. The elements' energies are our DFT code's too, as the chemical potentials are. The structures, the spins, the orbitals that decide which states count and the relaxation that follows a capture are VASP's. So are r²SCAN's own gap and band edges above, and the energy by which the perfect crystal traps a carrier, which therefore compares only roughly with the energies here.", "At the level (0/−1) the hole is localised on a single O (one with 2 Sc and 2 Si neighbours). Its energy is taken from the orbital that it empties, in the distorted cell with that orbital filled, since r²SCAN would spread it out, and moves with the valence-band top from r²SCAN to HSE06. It isn't known whether the defect can turn positive, since no starting structure put a second hole into the first one's distortion.", "At a charge of −1, it has 6 O at 2.00 Å, where Si had 6 O at 1.78 Å. At a charge of 0 the defect has the localised hole. 56% of its orbital is on one O, with 21% on another O nearby. The first O's 2 bonds to Si, of 1.76 Å, lengthen by between 0.01 and 0.04 Å, and its 2 bonds to Sc, of 2.33 to 2.36 Å, lengthen by between 0.13 and 0.39 Å. The O moves 0.19 Å relative to those neighbours.", "These energies put the crystal 37 meV per atom above its competing phases of other formulas, so it is taken as level with them, which narrows the chemical potentials' range or fixes them.", "At a charge of 0 the defect can capture an electron from the conduction-band bottom, which frees 4.46 eV. The atoms then move, by 2.8 amu^½ Å in mass-weighted distance, and give 1.35 eV to phonons, so the emission peaks at 3.12 eV. Of that relaxation, 0.39 eV is the correction for the cell's size, mostly for the ions' polarisation beyond it. The motion and its forces are only those within the cell. By the forces that set off that motion, the phonons' mean energy is 76 meV, and so the Huang–Rhys factor is 18. That makes the band 0.75 eV wide at half its height in the cold, and 0.79 eV at 300 K. The two states' parabolas cross 1.8 eV up, which is the classical barrier to capture without light. Any error in HSE06's gap passes into these energies. Stiff modes rule the phonons' mean energy, so the Huang–Rhys factor is a lower bound. The electron is taken from its band's edge, though by this method it first traps itself in this crystal, by 0.60 eV, which would lower the zero-phonon line by as much. In our tests in GaN, this method's emission peaks were 0.15 to 0.9 eV too low.", "These further numbers aren't settled. A state at a charge of +1 isn't counted, since this method can't put a further, loosely held hole on the same footing as the trapped first one. If it is counted, then by r²SCAN's own states, at +2, +1, 0 and −1, without the trapped one, (+1/−1) lies 0.49 eV above the valence-band top. A carrier in a wide orbital is counted from its band edge there, and moves with it from r²SCAN to HSE06. The energy of so spread a hole depends on the cell. At its one k-point, the perfect crystal's highest filled level lies 0.12 eV below the valence-band top.", "By this method a hole also traps itself in the perfect crystal, by 0.56 eV, so no more than the rest of its depth binds it to the defect.", "O₂ is taken as no richer than at 1000 K and 1 bar, and all else is at 0 K. With the Fermi level less than 1.10 eV below the conduction-band bottom its energy is below zero, so it would form until it had pushed the Fermi level back. The supercell's shape and volume were held, and the strain around this Sc reaches its images, so the formation energies may be too high or too low.", "Only the nearest neighbours are listed, so longer bonds may be left out. HSE06 often makes so wide a gap too narrow, by a few tenths of an eV or, in the widest, by over 2 eV, so levels may lie further from one edge or both than is given, and one just inside the true gap may be missed. The edges' error also passes into the formation energies of charged states, and of those with a shallow or localised carrier.", "The remaining notes are on the crystal's structure and ground state.", "The crystal lies 68 meV per atom above another structure of this formula, a measured one (COD 1528085) in space group C2/m."]}, "run_times": {"this_property": ["Our DFT code, r²SCAN single point, 7 runs: from 7 s (22 atoms, 4×4×4 k-mesh) to 91 s (88 atoms, 1 k-point, spin-polarised) on 4 vCPUs, summing to 6.8 min.", "Our DFT code, HSE06 single point with band energies (22 atoms, 3×3×3 k-mesh, bands at 3 k-points): 28 s on 16 vCPUs (AMD EPYC).", "Our DFT code, r²SCAN single point with band energies, 2 runs (22 atoms, 5×5×5 k-mesh): 4 s (bands at 4 k-points) and 27 s (bands at 14 k-points) on 4 vCPUs (Intel Xeon).", "Our DFT code, r²SCAN DFPT Γ-point phonons, permittivity and Born charges with their ground state (22 atoms, 4×4×4 k-mesh, further k-points of its own for the field's response): 33 s on 16 vCPUs (AMD EPYC).", "pydefect, finite-size charge corrections, 24 runs: 2 to 4 s each on 4 vCPUs (AMD EPYC), summing to 53 s.", "Its runs, timed or not, include those on the perfect crystal, and any on an element, but not those behind its hull of competing phases."]}}